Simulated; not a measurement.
{"fragment": "CH3CH(C)NC(CH3)O", "formula": "C5H7NO", "face": "Co(0001)", "about": "Part of a network of reactions for the thermal atomic layer deposition of Co on itself. The slab was cut from the crystal at rev-vdW-DF2's lattice (a = 2.478, c = 4.003 Å), and is 6.0 Å thick, with its lowest 50% of atoms held. It's a magnet in rev-vdW-DF2, with up to 1.7 μB on an atom, and the learned potentials that proposed its structures take no spin. In rev-vdW-DF2's tests of this slab with Cl, CO and an adatom, a finer k-mesh than the energies' moved an energy of adsorption by up to 0.02 eV (1.2%), a wider cell (where the site was the same) by 0.01 eV (0.7%), and more held layers by 0.02 eV (0.9%), where the percentages are of those energies' mean size. r²SCAN+rVV10 makes the clean slab a stronger magnet than rev-vdW-DF2 does (1.80 μB an atom against 1.67), and can stand apart on it: counted from CH₄ and H₂, it puts a C atom 0.67 eV higher, against at most 0.13 on the pure metals without spin.", "method": "Plane-wave PAW DFT. rev-vdW-DF2 made the structures and vibrations, from starts that learned potentials proposed, and r²SCAN+rVV10, optB88-vdW and RPBE are single points on those structures. optB88-vdW is close kin to rev-vdW-DF2, so their agreement shows little, and RPBE has no dispersion, so it binds large fragments too weakly. A star marks what is adsorbed. Each fragment is alone in its cell on a clean face, where a film that grows is crowded and rough. Energies are electronic, with no zero-point energy unless they say so. The slab is Co64, with its lowest 32 atoms held, in a cell of 0.85 nm² by 25 Å, with a dipole correction. Its k-mesh is 2×2 shifted for structures and 3×3 shifted for energies, which are extrapolated from a Gaussian smearing of 0.2 eV. Each energy had a search for lower electronic states. rev-vdW-DF2's also tested for a magnet, and the other methods have spin only where it found one. Free molecules and solids were relaxed in rev-vdW-DF2 too, in cells and meshes of their own, and each method has one cutoff for them and the slab. Atoms count as bonded within 1.22 times the sum of their covalent radii plus 0.1 Å, and hollows of different stacking aren't told apart. Wavenumbers are with the slab held still, so by the reduced mass the stretch of a bond to one of its atoms is too low, by up to about half where that atom is much the lighter.", "search": "The learned potential PET-MAD relaxed 112 starts, which were made by docking it at random sites. It then tried 96 changes to the lowest. Another learned potential relaxed 144 more starts. DFT relaxed 5 of the proposed structures.", "known_errors": ["Against 9 binding energies of H, O and small molecules on Ru, Rh and Ir, derived from measurements, the mean absolute error was 0.33 eV (29% of the mean size) in rev-vdW-DF2, 0.49 (43%) in r²SCAN+rVV10, 0.33 (29%) in optB88-vdW and 0.29 (25%) in RPBE. In rev-vdW-DF2, all of them were too strong. RPBE's error is mostly that of NH₃ and two alkanes, which it binds too weakly or not at all. In rev-vdW-DF2, 7 differences between them of over 0.2 eV (0.61 on average) were 25% off, and 100% had the right sign. So rev-vdW-DF2 missed our pass mark (0.2 eV and 25%, with differences under 50% off and 85% right in sign). Trends between faces are barely tested. No measured case had a halogen, a precursor or a large ligand, or was on Mo or a compound.", "A random 75 early fragments were searched again, about three times as hard and from another seed. In rev-vdW-DF2 that found a state over 0.1 eV lower (3% of a mean formation energy) in 6 of them, by at most 0.8 eV. The larger ones among them had had about 50 to 65 starts on PET-MAD, where later ones have 112."], "first_starts_that_became_something_else_on_PET-MAD": {"CH3C(C)NC(CH3)O* + H*": 7, "CH3CH(C)NC(CH2)O* + H*": 3, "cyclo[CCH(CH3)N(C(CH3)(O))]*": 2, "cyclo[C(CH3)NCH(CH3)CO]*": 1, "others": 1}, "formation_energy_eV": {"reaction": "5 CH4(g) + NH3(g) + H2O(g) → CH3CH(C)NC(CH3)O* + 9 H2(g)", "rev-vdW-DF2": 4.61, "r²SCAN+rVV10": 5.56, "optB88-vdW": 4.52, "RPBE": 6.99, "range": "2.47 eV, 46% of their mean size (1.04 eV without RPBE)", "signs": "agree"}, "in_rev-vdW-DF2": {"bonded": "C to 3 Co; N to 1 Co; O to 1 Co", "bonds_to_the_slab_Å": {"C1–Co(s)": [1.81, 1.84, 1.97], "N8–Co(s)": [1.94], "O14–Co(s)": [1.97]}, "own_bonds_Å": {"C1–C2": 1.52, "C2–C4": 1.52, "C2–N8": 1.47, "N8–C9": 1.32, "C9–C10": 1.5, "C9–O14": 1.29}, "bader_charge_e": -0.96, "bader_charges_e": {"C1": -0.52, "C2": 0.36, "C4": 0.02, "N8": -1.13, "C9": 1.3, "C10": 0.02, "O14": -1.13}, "work_function_eV": {"clean": 5.21, "with_it": 4.09}, "d_band_centre_of_the_bonded_atoms_when_clean_eV": -1.39, "moment_of_the_cell_μB": {"clean": 106.89, "with_it": 104.56}, "largest_move_of_a_slab_atom_Å": 0.17, "wavenumbers_cm-1": "51 61 97 106 142 172 215 231 242 283 408 421 473 555 570 602 611 822 923 977 1001 1010 1043 1084 1112 1213 1265 1342 1350 1382 1411 1421 1426 1430 1493 2889 2932 2960 3001 3015 3016 3058", "poses_and_their_eV_above_it_on_the_structures_mesh": [["C to 3 Co; N to 1 Co; O to 1 Co", 0.0], ["C to 3 Co; N to 1 Co; O to 1 Co", 0.05], ["C to 3 Co; N to 2 Co; O to 1 Co", 0.08]], "structure_Å": "C1 0.00 0.00 1.18; C2 0.52 -0.34 2.57; H3 -0.25 -0.89 3.15; C4 1.03 0.86 3.36; H5 1.82 1.37 2.79; H6 1.45 0.54 4.33; H7 0.21 1.57 3.54; N8 1.57 -1.24 2.07; C9 2.07 -2.28 2.70; C10 1.86 -2.55 4.16; H11 1.28 -1.76 4.66; H12 1.33 -3.51 4.27; H13 2.84 -2.65 4.65; O14 2.78 -3.14 2.05; Co(s) 1.44 -0.88 0.17; Co(s) 0.19 1.36 0.01; Co(s) -1.12 -0.88 0.03; Co(s) 2.71 -3.05 0.09"}, "run_times": ["a search for a fragment's poses with the learned potential PET-MAD (78 atoms): 569 s on 16 vCPUs (Intel Xeon).", "relaxations with a learned potential, and not DFT (78 atoms): 24 s on one shared H100.", "rev-vdW-DF2 relaxation of a slab, 6 runs (64 to 78 atoms): 82 to 679 s each on 16 vCPUs (AMD EPYC, Intel Xeon).", "rev-vdW-DF2 single point on a slab, with a search for lower electronic states, 3 runs (64 to 78 atoms): 125 to 431 s each on 16 vCPUs (AMD EPYC, Intel Xeon).", "r²SCAN+rVV10 single point on a slab, with a search for lower electronic states, 2 runs (64 to 78 atoms): 301 to 602 s each on 16 vCPUs (AMD EPYC, Intel Xeon).", "optB88-vdW single point on a slab, with a search for lower electronic states, 2 runs (64 to 78 atoms): 136 to 207 s each on 16 vCPUs (AMD EPYC).", "RPBE single point on a slab, with a search for lower electronic states, 2 runs (64 to 78 atoms): 103 to 218 s each on 16 vCPUs (AMD EPYC).", "rev-vdW-DF2 force constants of an adsorbate by finite differences in the DFT code, 3 runs (78 atoms): 640 to 1,079 s each on 16 vCPUs (AMD EPYC, Intel Xeon)."]}